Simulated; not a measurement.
{"formula": "Ca4ScGa5", "space_group": "P4/mmm", "property": "orbital make-up of the electronic states", "method": {"name": "r²SCAN, with Löwdin's projections of the states", "program": "our DFT code", "known_error": "In our tests on 61 crystals, our DFT code and VASP agreed within 0.05 eV on a centre and 1 point on a share nine times in ten, but another choice of orbitals often changes a share by 10 to 60% of itself, and typically moves a centre by 0.1 eV, or by 0.3 for an early metal's d and 0.7 for a metal's p."}, "notes": ["Our DFT code projects the states on free atoms' orbitals, made orthogonal by Löwdin's method, and our own script averages over energy, so counts and shares are approximate.", "A shell's centre is the mean energy of the middle 80% of its filled states, over all its element's atoms, and its marks are the means around their 10% and 90% points. Its count includes its share of the bonds, so a formally empty shell has one too.", "Energies are from the Fermi level, and states are counted down to −17 eV. A shell may have gaps between its marks, so its centre is a mean and needn't be a level. Weight in a distant band can pull a mark far out, and the centre too.", "Densities of states are of both spins, and are converged to about 5%, except beside narrow peaks and in dips. Those at the Fermi level are averaged over about 0.1 eV, so beside a steep edge they take in its tail.", "The rest of the states lies in shells that aren't named, such as most elements' outer s, or in no orbital, as between the atoms. Most metals' empty p shells aren't projected on, so their neighbours' counts and shares take in part of that weight.", "The empty d shell of Ca is projected on for the shares, and not for the counts.", "The d shells of Ca and Sc are wide enough to take in part of the neighbours' states, so their weight in the filled states and at the Fermi level can be too high."], "values": {"filled_shells": {"Sc 3d": {"electrons_per_atom": 1.8, "centre_eV": -1.88, "lower_mark_eV": -5.8, "upper_mark_eV": -0.3}, "Ga 4s": {"electrons_per_atom": 1.5, "centre_eV": -6.0, "lower_mark_eV": -7.5, "upper_mark_eV": -3.0}, "Ga 4p": {"electrons_per_atom": 2.7, "centre_eV": -1.72, "lower_mark_eV": -4.8, "upper_mark_eV": -0.4}}, "states_at_the_fermi_level_per_eV_per_atom": 0.42, "mean_states_per_eV_per_atom_in_ranges_from_the_fermi_level": {"−1.5 to 0 eV": 0.55, "−0.3 to 0 eV": 0.46, "0 to 0.3 eV": 0.41, "0 to 1.5 eV": 0.56}, "shares_at_the_fermi_level_percent": {"Ga 4p": 48, "Ca 3d": 27, "Sc 3d": 16, "Ga 4s": 5, "the rest": 4}, "states_at_the_fermi_level_per_eV_per_atom_of_its_element": {"Ca 3d": 0.28, "Sc 3d": 0.69, "Ga 4s": 0.043, "Ga 4p": 0.4}}, "structure": {"cell": {"a": 3.569, "c": 18.065}, "sites": [["Ca", "2g", 0, 0, 0.1892], ["Ca", "2g", 0, 0, 0.3974], ["Sc", "1a", 0, 0, 0], ["Ga", "1d", 0.5, 0.5, 0.5], ["Ga", "2h", 0.5, 0.5, 0.0798], ["Ga", "2h", 0.5, 0.5, 0.2945]], "relaxed_in": "r²SCAN", "starting_structure": "a calculated one from the Alexandria database"}, "ground_state": {"method": "r²SCAN", "program": "our DFT code", "energy_above_hull_meV_per_atom": 55, "magnetic_order": "none"}, "notes_on_the_results": {"notes": ["Within 1.5 eV of the Fermi level the density of states, per eV and atom and averaged over about 0.1 eV, is highest (0.78) at the lower end of that range. Within 1.5 eV of the Fermi level it is lowest (0.40) at +0.15 eV."]}, "run_times": {"this_property": ["Our DFT code, r²SCAN single point with density of states, 2 runs (10 atoms, 300 k-points, 1,296-point k-mesh for the density of states): 18 s each on 16 vCPUs (AMD EPYC).", "Of these, the runs added for the analysis of the shells (methods run: r²SCAN) used 4.8 vCPU-minutes.", "Of these, the runs added for the analysis of the Fermi level (methods run: r²SCAN) used 4.8 vCPU-minutes.", "A calculation may also rest on runs that weren't added for it."]}}